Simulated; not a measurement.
{"formula": "SrMnB2O5", "space_group": "Pbca", "property": "effective masses", "method": {"name": "r²SCAN+U without spin–orbit coupling or phonons, as the bare bands' conductivity masses, averaged over each edge's carriers at 300 K", "program": "The DFT code and BoltzTraP2 26.3.1"}, "notes": ["A carrier's mass is the harmonic mean over directions.", "The distance to the next band is the least at one k-point, among the states within 0.1 eV of the edge.", "The moments are held in their order, which a real crystal may have lost at 300 K. Another order, even of nearly the same energy, can halve or double a heavy mass.", "Values are capped at 50 mₑ. A heavier mass is only rough, and the interpolation's noise can make it far too light.", "These masses can depend strongly on the U, and with the same U two codes differed by a quarter in one of our tests. Real carriers in such a crystal may hop as small polarons, which are left out.", "Coordinates of k are in the reciprocal axes of the conventional cell.", "The remaining notes are on the crystal's structure and ground state.", "In our tests on oxides of divalent Mn or Ni, the gap in r²SCAN with a U was mostly too narrow, by up to 1.8 eV.", "r²SCAN+U can choose the wrong magnetic order, or give one to a crystal that really has none."], "caution": "Some of these results are doubtful; see the notes after them.", "values": {"electron_mass_mₑ": 0.52, "electron_masses_by_direction_mₑ": {"along c": 0.47, "along a": 0.5, "along b": 0.6}, "electron_density_of_states_mass_mₑ": 0.52, "effective_density_of_conduction_states_at_300_K_per_cm3": 9.3e+18, "conduction_bottom_at": "Γ", "distance_to_the_next_conduction_band_of_its_spin_eV": 0.51, "hole_mass_mₑ": 7.4, "hole_masses_by_direction_mₑ": {"along a": 2.9, "along b": 22, "along c": "over 50"}, "hole_density_of_states_mass_mₑ": 9.8, "effective_density_of_valence_states_at_300_K_per_cm3": 7.7e+20, "valence_top_at": "near k = (0, 0.37, 0)", "distance_to_the_next_valence_band_of_its_spin_eV": 0.0}, "structure": {"cell": {"a": 5.62, "b": 12.585, "c": 11.649}, "sites": [["Sr", "8c", 0.1044, 0.0921, 0.1179], ["Mn", "8c", 0.1305, 0.2355, 0.8674], ["B", "8c", 0.1243, 0.5109, 0.8775], ["B", "8c", 0.1299, 0.1716, 0.6143], ["O", "8c", 0.0045, 0.726, 0.8072], ["O", "8c", 0.0995, 0.0615, 0.6052], ["O", "8c", 0.1177, 0.0902, 0.3366], ["O", "8c", 0.1733, 0.0647, 0.9035], ["O", "8c", 0.2093, 0.7226, 0.5456]], "relaxed_in": "r²SCAN+U (U = 1.7 eV on Mn)", "starting_structure": "a guess, made by putting other elements into another crystal's structure, and relaxing or resizing it with learned potentials"}, "ground_state": {"method": "r²SCAN+U", "program": "dft", "energy_above_hull_meV_per_atom": 0, "magnetic_order": "antiferromagnetic"}, "notes_on_the_results": {"notes": ["The valence band comes within 0.02 eV of its top at Γ too.", "Holes, whose edge lies at a point near k = (0, 0.37, 0): 2.89 mₑ along a, 21.5 along b and 92 along c, with a harmonic mean of 7.44. Their band comes within 0.02 eV of that edge at Γ, where the gap counts as direct. Their density-of-states mass, with all bands and valleys, is 9.81 mₑ. At the edge's own wavevector, the next band of its spin lies 0.01 eV lower. Among the states within 0.1 eV of the edge, that vertical distance falls to zero."], "on_the_method": {"known_error": "We have no test on magnets or on bands as narrow as its holes', whose masses depend strongly on the functional and the U, and whose real carriers often hop as small polarons."}}, "run_times": {"this_property": ["r²SCAN+U single point with band energies, 9 runs (72 atoms, 60 k-points, spin-polarised): from 49 s (bands at 1 k-point) to 11 min (bands at 160 k-points) on 16 vCPUs (Intel Xeon), summing to 56 min.", "BoltzTraP2, band interpolation and Boltzmann transport (72 atoms, 20 bands, 301 irreducible k-points): 13 s on 4 vCPUs (AMD EPYC).", "Together these used 15 vCPU-hours."]}}